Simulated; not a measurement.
{"formula": "ZrRuP", "space_group": "Pnma", "property": "orbital make-up of the electronic states", "method": {"name": "r²SCAN, with Löwdin's projections of the states", "program": "our DFT code", "known_error": "In our tests on 61 crystals, our DFT code and VASP agreed within 0.05 eV on a centre and 1 point on a share nine times in ten, but another choice of orbitals often changes a share by 10 to 60% of itself, and typically moves a centre by 0.1 eV, or by 0.3 for an early metal's d and 0.7 for a metal's p."}, "notes": ["Our DFT code projects the states on free atoms' orbitals, made orthogonal by Löwdin's method, and our own script averages over energy, so counts and shares are approximate.", "A shell's centre is the mean energy of the middle 80% of its filled states, over all its element's atoms, and its marks are the means around their 10% and 90% points. Its count includes its share of the bonds, so a formally empty shell has one too.", "Energies are from the Fermi level, and states are counted down to −12 eV, or −17 for Zr 4d and P 3p. A shell may have gaps between its marks, so its centre is a mean and needn't be a level. Weight in a distant band can pull a mark far out, and the centre too.", "Densities of states are of both spins, and are converged to about 5%, except beside narrow peaks and in dips. Those at the Fermi level are averaged over about 0.1 eV, so beside a steep edge they take in its tail.", "The rest of the states lies in shells that aren't named, such as most elements' outer s, or in no orbital, as between the atoms. Most metals' empty p shells aren't projected on, so their neighbours' counts and shares take in part of that weight."], "caution": "The crystal's structure or ground state is in some doubt; see the notes after the results.", "values": {"filled_shells": {"Zr 4d": {"electrons_per_atom": 3.1, "centre_eV": -2.8, "lower_mark_eV": -7.4, "upper_mark_eV": -0.5}, "Ru 4d": {"electrons_per_atom": 7.4, "centre_eV": -2.84, "lower_mark_eV": -5.7, "upper_mark_eV": -0.9}, "P 3p": {"electrons_per_atom": 3.5, "centre_eV": -4.97, "lower_mark_eV": -6.5, "upper_mark_eV": -1.9}}, "states_at_the_fermi_level_per_eV_per_atom": 0.6, "mean_states_per_eV_per_atom_in_ranges_from_the_fermi_level": {"−1.5 to 0 eV": 0.75, "−0.3 to 0 eV": 0.59, "0 to 0.3 eV": 0.51, "0 to 1.5 eV": 0.43}, "shares_at_the_fermi_level_percent": {"Ru 4d": 45, "Zr 4d": 40, "P 3p": 9, "the rest": 7}, "states_at_the_fermi_level_per_eV_per_atom_of_its_element": {"Zr 4d": 0.71, "Ru 4d": 0.8, "P 3p": 0.16}}, "structure": {"cell": {"a": 6.452, "b": 3.88, "c": 7.315}, "sites": [["Zr", "4c", 0.0214, 0.25, 0.1821], ["Ru", "4c", 0.1506, 0.25, 0.5609], ["P", "4c", 0.2758, 0.25, 0.8796]], "relaxed_in": "r²SCAN", "starting_structure": "a calculated one from the Materials Project"}, "ground_state": {"method": "r²SCAN", "program": "our DFT code", "energy_above_hull_meV_per_atom": 0, "magnetic_order": "none"}, "notes_on_the_results": {"notes": ["Within 1.5 eV of the Fermi level the density of states, per eV and atom and averaged over about 0.1 eV, is highest (1.24) at −1.40 eV. It stays above half of that from −2.83 to −0.68 eV. Within 1.5 eV of the Fermi level it is lowest (0.14) at +0.85 eV.", "The remaining notes are on the crystal's structure and ground state.", "Learned potentials relaxed some other structures of this formula and put them higher, and DFT didn't calculate them, so one may still be lower."]}, "run_times": {"this_property": ["Our DFT code, r²SCAN single point with density of states (12 atoms, 270 k-points, 1,530-point k-mesh for the density of states): 40 s on 16 vCPUs (AMD EPYC)."]}}